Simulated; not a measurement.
{"material": "amorphous B₀.₉Mg₀.₁O₀.₈₈N₀.₃₈ on Ge", "family": "amorphous insulators on silicon, germanium and other cubic channels", "design": {"channel": "Ge", "host": "B", "guest": "Mg", "share": 0.1, "nitrogen": 0.3}, "what": "one cell of amorphous B₀.₉Mg₀.₁O₀.₈₈N₀.₃₈", "formula": "Mg6B55N23O54", "method": "Quenched from the melt with the learned potential PET-MAD, which also gave the vibrations, and relaxed with its cell in r²SCAN (our DFT code). The gap with vibrations is from one snapshot, so its difference from the gap at rest is noisy. A gap is at Γ. It passes over one filled level for every 20 anions, and up to as many empty ones that are spread over fewer than ten atoms. The optical permittivity is from r²SCAN in VASP.", "check_against_measurements": {"summary": "This method failed its check, against internal photoemission from one group on 12 channels and photoemission from seven groups on silicon. Between channels, a change in the insulator's conduction edge over the channel's valence edge was 0.68 eV off (root mean square), where 0.5 was allowed and predicting no change gives 0.70. A change of insulator was 0.69 eV off for electrons, against 0.64, and 0.87 for holes, against 0.92. Without silica, both were about twice as far off as predicting no change. Against internal photoemission, the conduction edges of insulators other than silica lay 0.5 eV too low on silicon, on average, and 0.5 eV too high on germanium. Barriers for holes were 0.7 eV too high on average, and Al₂O₃'s and HfO₂'s on silicon 0.9 to 2.3 eV too high. Nine of the alloy channels weren't compared, SiGe among them. The channel's gap, which the barrier for electrons subtracts, is unchecked, as are the density, the permittivity and the bonds.", "properties": {}}, "caveats": ["By our own rule, a cell is partly crystallised if its cations' strongest Bragg peak is over half a perfect crystal's. Glassy ones have 0.15 to 0.4 of it, and some lie between.", "The hybrid's gaps of these glasses can miss those of real films by about 2 eV either way. Silica's is 9.9 eV against a measured 8.9 (Afanas'ev and Stesmans, 2000)."], "quench_ps": 14.7, "partly_crystallised": false, "density_g_cm3": 1.781, "optical_permittivity_zz": 2.368, "gap_ev": {"r2scan": 4.015, "hse06": 4.904, "dielectric_dependent_pbe0": 7.106, "dielectric_dependent_pbe0_with_vibrations": 6.737}, "cations": {"B": {"anions_around": 2.909, "median_bond_angstrom": 1.388}, "Mg": {"anions_around": 4.833, "median_bond_angstrom": 2.074}}, "largest_force_left_ev_angstrom": 0.038, "structure_from_learned_potential": {"lattice_angstrom": [[12.246, 0.0, 0.0], [0.0, 12.246, 0.0], [0.0, 0.0, 12.246]], "sites_fractional": [["B", 0.6266, 0.9559, 0.8037], ["O", 0.4943, 0.3723, 0.5343], ["O", 0.9985, 0.953, 0.0237], ["B", 0.1717, 0.2487, 0.8235], ["O", 0.7131, 0.1915, 0.9999], ["O", 0.4276, 0.0937, 0.2884], ["O", 0.2066, 0.2013, 0.0919], ["O", 0.2724, 0.623, 0.111], ["B", 0.5324, 0.1019, 0.2643], ["B", 0.2278, 0.9519, 0.7958], ["O", 0.4465, 0.9633, 0.0806], ["N", 0.2627, 0.2515, 0.7727], ["O", 0.6042, 0.1916, 0.6478], ["O", 0.8923, 0.1149, 0.021], ["B", 0.4295, 0.0242, 0.7692], ["O", 0.2038, 0.8523, 0.8529], ["O", 0.9873, 0.3776, 0.0025], ["B", 0.9147, 0.1689, 0.5951], ["B", 0.6996, 0.1905, 0.5976], ["O", 0.6591, 0.8725, 0.8722], ["N", 0.9932, 0.5837, 0.7093], ["O", 0.0361, 0.772, 0.984], ["B", 0.8459, 0.852, 0.1581], ["B", 0.3751, 0.7685, 0.5872], ["B", 0.6655, 0.8315, 0.2656], ["B", 0.4691, 0.3915, 0.6445], ["B", 0.3785, 0.9002, 0.1454], ["B", 0.87, 0.3074, 0.4335], ["O", 0.5565, 0.4133, 0.1347], ["O", 0.1365, 0.8595, 0.1306], ["B", 0.4039, 0.5437, 0.3537], ["O", 0.3821, 0.6413, 0.3929], ["B", 0.3958, 0.5871, 0.6589], ["O", 0.8523, 0.8414, 0.8447], ["B", 0.1748, 0.9375, 0.1998], ["O", 0.5233, 0.9015, 0.4504], ["B", 0.0553, 0.5479, 0.6164], ["N", 0.2945, 0.958, 0.211], ["N", 0.4606, 0.3124, 0.7237], ["B", 0.5145, 0.7624, 0.1619], ["B", 0.548, 0.8583, 0.5545], ["O", 0.7954, 0.1849, 0.1744], ["B", 0.2979, 0.2457, 0.0876], ["B", 0.6296, 0.2281, 0.4037], ["B", 0.7787, 0.0437, 0.6875], ["B", 0.3223, 0.0538, 0.275], ["N", 0.7567, 0.5579, 0.6009], ["O", 0.5209, 0.9573, 0.7779], ["O", 0.7729, 0.5149, 0.2848], ["N", 0.7969, 0.7586, 0.6691], ["N", 0.5576, 0.7875, 0.2641], ["B", 0.8549, 0.4904, 0.348], ["B", 0.0273, 0.5163, 0.2462], ["N", 0.1455, 0.5313, 0.2393], ["O", 0.3325, 0.9676, 0.7679], ["O", 0.7565, 0.7551, 0.9863], ["Mg", 0.0375, 0.891, 0.8571], ["N", 0.1303, 0.0095, 0.7782], ["Mg", 0.7342, 0.0448, 0.2485], ["Mg", 0.6325, 0.4584, 0.2628], ["O", 0.9859, 0.2364, 0.1902], ["N", 0.9983, 0.7902, 0.7253], ["O", 0.1041, 0.0029, 0.2592], ["B", 0.0301, 0.4607, 0.0636], ["B", 0.0706, 0.0697, 0.709], ["O", 0.9717, 0.4937, 0.1515], ["O", 0.0712, 0.4478, 0.5789], ["N", 0.6648, 0.8749, 0.5527], ["B", 0.1286, 0.4226, 0.4826], ["Mg", 0.4238, 0.7926, 0.3641], ["B", 0.8876, 0.7953, 0.7471], ["B", 0.2343, 0.7579, 0.9024], ["B", 0.0237, 0.3519, 0.8951], ["N", 0.3338, 0.6716, 0.6436], ["B", 0.9906, 0.534, 0.8137], ["B", 0.3247, 0.7155, 0.0773], ["N", 0.3965, 0.288, 0.0863], ["O", 0.6996, 0.2246, 0.4867], ["O", 0.6123, 0.1379, 0.338], ["B", 0.1877, 0.5529, 0.1298], ["O", 0.1663, 0.6685, 0.8892], ["O", 0.3197, 0.7549, 0.9724], ["N", 0.7392, 0.8035, 0.1744], ["O", 0.6062, 0.2248, 0.8441], ["O", 0.2471, 0.11, 0.3336], ["N", 0.4399, 0.1371, 0.7597], ["N", 0.0032, 0.1195, 0.6465], ["O", 0.1153, 0.3168, 0.441], ["B", 0.4762, 0.3545, 0.111], ["N", 0.3927, 0.7811, 0.1519], ["B", 0.6888, 0.76, 0.0777], ["B", 0.6431, 0.9059, 0.4381], ["O", 0.5093, 0.4944, 0.3743], ["B", 0.5244, 0.0407, 0.0706], ["B", 0.2227, 0.5029, 0.3255], ["O", 0.1345, 0.5004, 0.0449], ["O", 0.849, 0.2815, 0.3255], ["B", 0.524, 0.3991, 0.4337], ["N", 0.1957, 0.5017, 0.4367], ["O", 0.5517, 0.0868, 0.9747], ["O", 0.3206, 0.8058, 0.4998], ["O", 0.824, 0.948, 0.645], ["B", 0.8883, 0.2358, 0.2305], ["B", 0.0307, 0.844, 0.0801], ["N", 0.7032, 0.9137, 0.3428], ["B", 0.5379, 0.2119, 0.7439], ["O", 0.0916, 0.6556, 0.5824], ["N", 0.8021, 0.1472, 0.637], ["N", 0.8355, 0.4222, 0.4553], ["O", 0.7025, 0.0308, 0.7679], ["B", 0.0621, 0.6779, 0.9291], ["O", 0.4576, 0.5041, 0.6696], ["N", 0.9355, 0.2411, 0.5022], ["O", 0.3327, 0.4832, 0.2934], ["B", 0.7594, 0.8612, 0.618], ["B", 0.9139, 0.0118, 0.0613], ["O", 0.9439, 0.8063, 0.1513], ["O", 0.5797, 0.7356, 0.0718], ["B", 0.7537, 0.823, 0.8994], ["O", 0.5819, 0.0722, 0.1671], ["O", 0.8407, 0.9691, 0.1376], ["B", 0.0453, 0.2311, 0.4505], ["O", 0.9972, 0.4236, 0.8143], ["O", 0.4799, 0.8038, 0.6192], ["Mg", 0.2407, 0.6525, 0.4965], ["B", 0.0296, 0.6929, 0.6774], ["Mg", 0.0526, 0.2168, 0.0486], ["B", 0.7981, 0.4837, 0.5354], ["B", 0.7974, 0.1664, 0.0617], ["B", 0.6215, 0.1694, 0.9348], ["B", 0.7783, 0.6561, 0.6357], ["O", 0.0646, 0.1343, 0.3962], ["N", 0.0809, 0.2542, 0.8871], ["O", 0.5843, 0.3263, 0.3686], ["O", 0.9866, 0.5981, 0.9074], ["B", 0.1374, 0.0851, 0.3301], ["O", 0.9653, 0.5152, 0.3394], ["B", 0.3723, 0.2343, 0.7518]]}, "structure_after_r2scan": {"lattice_angstrom": [[12.035, -0.523, 0.25], [-0.523, 12.073, -0.078], [0.25, -0.078, 12.391]], "sites_fractional": [["B", 0.6183, 0.9559, 0.814], ["O", 0.5055, 0.4062, 0.5608], ["O", 0.9955, 0.9479, 0.0169], ["B", 0.179, 0.2523, 0.8315], ["O", 0.745, 0.2077, 0.9961], ["O", 0.4318, 0.0993, 0.2807], ["O", 0.2243, 0.1732, 0.0669], ["O", 0.2784, 0.6092, 0.0717], ["B", 0.5403, 0.1109, 0.2575], ["B", 0.2173, 0.9561, 0.7857], ["O", 0.4536, 0.9699, 0.0745], ["N", 0.2768, 0.2508, 0.7888], ["O", 0.6119, 0.1998, 0.6542], ["O", 0.9101, 0.1167, 0.0221], ["B", 0.4296, 0.0288, 0.7781], ["O", 0.19, 0.8562, 0.8471], ["O", 0.9638, 0.3595, 0.0037], ["B", 0.9233, 0.1741, 0.593], ["B", 0.7075, 0.1916, 0.6009], ["O", 0.6476, 0.8735, 0.8813], ["N", 0.9902, 0.5597, 0.7093], ["O", 0.0142, 0.7611, 0.9794], ["B", 0.8369, 0.8551, 0.1618], ["B", 0.3669, 0.7646, 0.599], ["B", 0.6496, 0.8479, 0.265], ["B", 0.4628, 0.3965, 0.6679], ["B", 0.3755, 0.9041, 0.1351], ["B", 0.8854, 0.3118, 0.4339], ["O", 0.5761, 0.403, 0.1446], ["O", 0.1294, 0.855, 0.1168], ["B", 0.4112, 0.5532, 0.3609], ["O", 0.3995, 0.6474, 0.413], ["B", 0.3549, 0.5709, 0.6741], ["O", 0.8406, 0.8397, 0.8417], ["B", 0.1698, 0.9352, 0.1864], ["O", 0.5233, 0.9124, 0.4642], ["B", 0.0551, 0.5323, 0.6149], ["N", 0.2908, 0.961, 0.1986], ["N", 0.4836, 0.3214, 0.745], ["B", 0.4942, 0.7669, 0.1638], ["B", 0.5476, 0.8615, 0.5615], ["O", 0.8177, 0.2005, 0.1717], ["B", 0.32, 0.222, 0.0643], ["B", 0.634, 0.2321, 0.4131], ["B", 0.78, 0.047, 0.6918], ["B", 0.3227, 0.0577, 0.2633], ["N", 0.7412, 0.5497, 0.5996], ["O", 0.5105, 0.9543, 0.7901], ["O", 0.7743, 0.5238, 0.3101], ["N", 0.7776, 0.7573, 0.6684], ["N", 0.5329, 0.8162, 0.26], ["B", 0.8619, 0.4962, 0.358], ["B", 0.0311, 0.5141, 0.2405], ["N", 0.1519, 0.5321, 0.2234], ["O", 0.3251, 0.9794, 0.7556], ["O", 0.7414, 0.7575, 0.9904], ["Mg", 0.022, 0.8824, 0.8525], ["N", 0.1185, 0.0054, 0.7669], ["Mg", 0.7454, 0.0605, 0.2529], ["Mg", 0.6341, 0.4595, 0.2752], ["O", 0.0165, 0.2444, 0.1894], ["N", 0.9812, 0.7689, 0.7247], ["O", 0.098, 0.9991, 0.2454], ["B", 0.0177, 0.4418, 0.0635], ["B", 0.0702, 0.0717, 0.6995], ["O", 0.9666, 0.48, 0.1547], ["O", 0.0877, 0.4373, 0.5753], ["N", 0.6673, 0.879, 0.552], ["B", 0.1396, 0.4205, 0.4724], ["Mg", 0.4191, 0.8065, 0.3839], ["B", 0.8714, 0.785, 0.7456], ["B", 0.2227, 0.7642, 0.8952], ["B", 0.0088, 0.3375, 0.8978], ["N", 0.3174, 0.6646, 0.6508], ["B", 0.9768, 0.5114, 0.8131], ["B", 0.3209, 0.7168, 0.0557], ["N", 0.4226, 0.2683, 0.0687], ["O", 0.7063, 0.2119, 0.4874], ["O", 0.6186, 0.1536, 0.3304], ["B", 0.1898, 0.5423, 0.1102], ["O", 0.153, 0.6677, 0.8864], ["O", 0.3112, 0.7701, 0.9589], ["N", 0.7237, 0.8081, 0.1781], ["O", 0.6365, 0.2392, 0.847], ["O", 0.2462, 0.1131, 0.3209], ["N", 0.4535, 0.1434, 0.7853], ["N", 0.013, 0.1285, 0.6383], ["O", 0.1326, 0.3115, 0.4313], ["B", 0.4982, 0.3411, 0.1063], ["N", 0.3789, 0.7832, 0.1365], ["B", 0.6741, 0.7575, 0.0844], ["B", 0.645, 0.916, 0.4428], ["O", 0.5045, 0.489, 0.3816], ["B", 0.5413, 0.0464, 0.0661], ["B", 0.2292, 0.5166, 0.3085], ["O", 0.1266, 0.4794, 0.0366], ["O", 0.877, 0.2946, 0.3238], ["B", 0.527, 0.4091, 0.4558], ["N", 0.1959, 0.5092, 0.4187], ["O", 0.5816, 0.0891, 0.9712], ["O", 0.314, 0.806, 0.5162], ["O", 0.8259, 0.951, 0.6531], ["B", 0.9152, 0.2488, 0.2285], ["B", 0.0197, 0.8378, 0.0725], ["N", 0.7015, 0.9257, 0.3434], ["B", 0.5572, 0.2226, 0.7584], ["O", 0.0799, 0.646, 0.5772], ["N", 0.8081, 0.1508, 0.6386], ["N", 0.8448, 0.4218, 0.4627], ["O", 0.6995, 0.0326, 0.7721], ["B", 0.045, 0.6681, 0.925], ["O", 0.3835, 0.4746, 0.6944], ["N", 0.9438, 0.2418, 0.4968], ["O", 0.3434, 0.5124, 0.2805], ["B", 0.7568, 0.8636, 0.62], ["B", 0.9195, 0.0118, 0.0615], ["O", 0.9299, 0.8046, 0.149], ["O", 0.5637, 0.7209, 0.0846], ["B", 0.7404, 0.8236, 0.9032], ["O", 0.5956, 0.0804, 0.1629], ["O", 0.845, 0.9747, 0.1441], ["B", 0.0525, 0.2257, 0.4416], ["O", 0.9754, 0.3993, 0.816], ["O", 0.4764, 0.8004, 0.6261], ["Mg", 0.2331, 0.6529, 0.5007], ["B", 0.0163, 0.6741, 0.6757], ["Mg", 0.0726, 0.2093, 0.046], ["B", 0.7948, 0.4791, 0.5394], ["B", 0.8222, 0.1795, 0.0604], ["B", 0.6525, 0.1806, 0.9333], ["B", 0.7556, 0.6525, 0.6323], ["O", 0.0594, 0.1267, 0.3857], ["N", 0.0825, 0.2557, 0.8906], ["O", 0.5886, 0.3319, 0.3975], ["O", 0.9711, 0.5783, 0.905], ["B", 0.1339, 0.0823, 0.3173], ["O", 0.9741, 0.525, 0.3371], ["B", 0.3894, 0.2385, 0.7773]]}, "run_times": ["r²SCAN and HSE06 on the channel's crystal in our DFT code (8 atoms): 44 s on 16 vCPUs (Intel Xeon).", "melt, quench and vibrations of the glass with PET-MAD, 6 runs (138 atoms): 2,849 to 3,872 s each on 4 vCPUs (AMD EPYC).", "r²SCAN relaxation of the glass in our DFT code, 6 runs (138 atoms): 164 to 1,319 s each on 16 vCPUs (AMD EPYC, Intel Xeon).", "levels of the glass in our DFT code, once with HSE06 and twice with dielectric-dependent PBE0, 6 runs (138 atoms): 234 to 450 s each on 16 vCPUs (AMD EPYC).", "melt and quench of the insulator on the channel with PET-MAD, 10 runs (276 atoms): 718 to 1,959 s each on 16 vCPUs (AMD EPYC, Intel Xeon).", "r²SCAN relaxation of the stack in our DFT code, 10 runs (276 atoms): 259 to 540 s each on 16 vCPUs (AMD EPYC, Intel Xeon)."]}